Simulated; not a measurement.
{"material": "amorphous Co₃₈Fe₃₈B₂₄", "nominal_atomic_percent": {"B": 24.0, "Co": 38.0, "Fe": 38.0}, "how_its_cells_were_made": "The learned potential PET-OMat-S 1.0 cooled 4 melts of about 100 atoms (starting temperature 2500 to 2800 K) at 69 to 76 K/ps, with its pressure corrected to DFT's, to 45% of their starting temperature, and then to 300 K in a few ps. VASP, in r²SCAN at one k-point, with collinear spin from a ferromagnetic start, then relaxed each glass's atoms and volume at 0 K. So fast a quench leaves more disorder than a real glass has, and the composition may really crystallise or unmix.", "cell": "Number 1 of 4. One cell's values scatter about the glass's.", "atoms_in_the_cell": {"B": 24, "Co": 38, "Fe": 38}, "structure": {"method": "A learned potential's quench, relaxed in r²SCAN by VASP.", "cubic_cell_side_angstrom": 9.971, "positions_angstrom": {"B": [[9.41, 7.04, 2.58], [3.08, 7.19, 6.46], [7.96, 4.49, 4.06], [3.31, 4.63, 0.46], [5.66, 7.22, 2.58], [6.67, 3.07, 7.11], [7.07, 9.32, 0.38], [0.58, 3.17, 9.4], [7.24, 6.31, 9.31], [1.64, 9.74, 2.88], [5.28, 0.56, 7.28], [4.37, 2.0, 0.41], [4.58, 7.02, 7.38], [8.94, 0.85, 4.99], [1.11, 0.63, 1.21], [4.18, 7.84, 0.26], [1.42, 2.56, 5.15], [0.38, 8.56, 5.92], [6.72, 7.46, 5.24], [9.72, 8.02, 7.52], [0.4, 6.28, 1.17], [7.55, 3.36, 0.38], [2.72, 3.56, 5.8], [9.92, 3.84, 7.95]], "Co": [[2.28, 2.47, 0.34], [0.85, 1.08, 8.98], [7.57, 6.88, 3.4], [6.18, 7.65, 0.69], [0.03, 1.95, 6.59], [5.55, 4.65, 6.88], [6.56, 6.69, 7.43], [7.05, 0.27, 8.58], [9.26, 4.96, 2.48], [8.61, 7.14, 0.67], [7.47, 3.37, 2.43], [9.53, 0.55, 2.77], [3.27, 2.25, 4.25], [5.19, 8.31, 4.23], [7.06, 5.41, 1.11], [6.43, 8.95, 6.56], [1.32, 4.39, 1.32], [8.07, 8.87, 2.12], [3.46, 9.95, 3.98], [4.01, 3.55, 8.89], [9.82, 8.42, 3.97], [3.99, 8.98, 6.51], [3.53, 3.87, 2.36], [5.38, 0.74, 5.03], [5.18, 8.59, 8.58], [4.62, 2.51, 6.61], [4.62, 5.98, 1.4], [4.87, 6.53, 5.52], [8.56, 7.56, 5.98], [5.04, 0.02, 0.44], [7.59, 9.27, 4.53], [2.4, 5.8, 5.16], [7.18, 5.57, 5.46], [3.29, 0.93, 1.82], [0.69, 8.45, 1.61], [6.55, 3.19, 4.9], [7.0, 4.41, 8.68], [0.83, 4.32, 6.22]], "Fe": [[7.97, 8.13, 8.6], [3.3, 5.12, 7.18], [5.89, 9.62, 2.53], [2.47, 6.6, 0.78], [1.41, 6.52, 3.01], [5.21, 2.2, 2.8], [1.62, 4.22, 3.77], [3.63, 0.93, 8.61], [1.55, 9.3, 7.51], [1.58, 5.06, 8.89], [9.17, 4.74, 9.89], [0.58, 7.43, 9.28], [0.96, 0.49, 4.86], [2.81, 1.04, 6.25], [9.02, 9.89, 7.07], [2.2, 8.23, 4.83], [5.46, 3.72, 0.84], [4.93, 5.89, 9.14], [3.44, 8.39, 2.23], [7.18, 1.35, 1.02], [4.35, 4.24, 4.76], [3.73, 6.31, 3.41], [7.44, 1.35, 3.55], [5.88, 2.16, 8.83], [9.41, 2.85, 4.2], [8.42, 3.83, 6.39], [2.39, 9.27, 0.06], [2.92, 7.43, 8.52], [7.3, 1.33, 6.31], [9.54, 2.45, 1.16], [8.53, 2.27, 8.68], [1.44, 2.05, 2.81], [2.04, 2.84, 7.74], [9.21, 9.85, 0.14], [5.94, 5.02, 3.23], [8.96, 5.84, 7.69], [9.62, 5.8, 4.73], [1.11, 6.71, 6.85]]}}, "density": {"method": "The volume that VASP's r²SCAN gave after the learned potential's quench.", "known_error": "Against 31 measured amorphous metals it was 3% high on average, and its root-mean-square error in a change was 9%.", "g_per_cm3": 7.74}}